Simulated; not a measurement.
{"formula": "Ag7VF12", "space_group": "R-3", "property": "band gap", "method": {"name": "HSE06, without phonons or spin–orbit coupling", "program": "dft", "known_error": "In our tests on nine compounds of Cu with an early transition metal, HSE06 was usually too wide, by 0.3 eV on average, and in two such oxides of Ag it was within 0.25."}, "notes": ["Coordinates of k are in the reciprocal axes of the conventional cell.", "The remaining notes are on the crystal's structure and ground state.", "r²SCAN can choose the wrong magnetic order, or give one to a crystal that really has none."], "caution": "Some of these results are doubtful; see the notes after them.", "values": {"band_gap_eV": 0.92, "gap_type": "direct", "valence_top_at": "zone-boundary point k = (0.5, 0, 0.5)", "conduction_bottom_at": "zone-boundary point k = (0.5, 0, 0.5)", "least_direct_gap_eV": 0.92}, "structure": {"cell": {"a": 10.376, "c": 9.678}, "sites": [["Ag", "3a", 0, 0, 0], ["Ag", "18f", 0.0684, 0.4419, 0.8198], ["V", "3b", 0, 0, 0.5], ["F", "18f", -0.0506, 0.8368, 0.6052], ["F", "18f", 0.1261, 0.6774, 0.7755]], "relaxed_in": "r²SCAN", "starting_structure": "a calculated one from the Alexandria database"}, "ground_state": {"method": "r²SCAN", "program": "dft", "energy_above_hull_meV_per_atom": 31, "band_gap_eV": 0.21, "magnetic_order": "ferrimagnetic", "kind_of_order_is_decided_in_this_method": false}, "notes_on_the_results": {"notes": ["HSE06 loses the moments that r²SCAN has, so its result is for a state without any.", "The remaining notes are on the crystal's structure and ground state.", "The crystal's relaxation moved far from the starting structure.", "The magnetic order is undecided, since the lowest states are too close to rank with confidence."]}, "run_times": {"this_property": ["HSE06 single point with band energies, 2 runs (20 atoms, 3×3×3 k-mesh, spin-polarised): 58 s (bands at 3 k-points) and 75 s (bands at 9 k-points) on 16 vCPUs (AMD EPYC).", "PBEsol+U single point (20 atoms, 3×3×3 k-mesh, spin-polarised): 11 s on 4 vCPUs (AMD EPYC).", "HSE06 single point (20 atoms, 3×3×3 k-mesh, spin-polarised): 31 s on 16 vCPUs (AMD EPYC).", "Together these used 44 vCPU-minutes."]}}